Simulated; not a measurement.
{"formula": "RbAuCl2", "space_group": "R-3m", "property": "orbital make-up of the electronic states", "method": {"name": "r²SCAN+rVV10, with Löwdin's projections of the states", "program": "our DFT code", "known_error": "In our tests on 61 crystals, our DFT code and VASP agreed within 0.05 eV on a centre and 1 point on a share nine times in ten, but another choice of orbitals often changes a share by 10 to 60% of itself, and typically moves a centre by 0.1 eV, or by 0.3 for an early metal's d and 0.7 for a metal's p."}, "notes": ["Our DFT code projects the states on free atoms' orbitals, made orthogonal by Löwdin's method, and our own script averages over energy, so counts and shares are approximate.", "A shell's centre is the mean energy of the middle 80% of its filled states, over all its element's atoms, and its marks are the means around their 10% and 90% points. Its count includes its share of the bonds, so a formally empty shell has one too.", "Energies are from the valence-band top, and states are counted down to −12 eV, or −17 for Rb 4p and Cl 3p. A shell may have gaps between its marks, so its centre is a mean and needn't be a level. Weight in a distant band can pull a mark far out, and the centre too.", "The shares of the highest filled and the lowest empty state are means over any states that are degenerate with them. Those within 0.3 eV can differ, since a flatter band nearby can outweigh that state.", "These states are calculated without spin–orbit coupling, which would split Au 5d and Rb 4p.", "The remaining notes are on the crystal's structure and ground state.", "In our tests on compounds of Rh, Ir, Pd, Pt or Au with oxygen or a halogen, the gap in r²SCAN+rVV10 was typically 30 to 50% narrower than HSE06's, which may itself be too wide.", "With spin–orbit coupling a gap in r²SCAN+rVV10 is usually too narrow, so it needn't be nearer the real one than the gap without."], "caution": "Some of these results are doubtful; see the notes after them.", "values": {"filled_shells": {"Rb 4p": {"electrons_per_atom": 6.0, "centre_eV": -9.14, "lower_mark_eV": -9.2, "upper_mark_eV": -9.1}, "Au 5d": {"electrons_per_atom": 9.6, "centre_eV": -1.33, "lower_mark_eV": -3.5, "upper_mark_eV": -0.2}, "Cl 3p": {"electrons_per_atom": 5.6, "centre_eV": -2.12, "lower_mark_eV": -4.1, "upper_mark_eV": -0.2}}, "shares_within_0.3_eV_of_the_valence_band_top_percent": {"Cl 3p": 49, "Au 5d": 49, "the rest": 2}, "shares_within_0.3_eV_of_the_conduction_band_bottom_percent": {"Cl 3p": 17, "Au 5d": 13, "the rest": 70}, "shares_of_the_highest_filled_state_percent": {"Cl 3p": 54, "Au 5d": 45, "the rest": 1}, "shares_of_the_lowest_empty_state_percent": {"Cl 3p": 15, "Au 5d": 14, "the rest": 71}}, "structure": {"cell": {"a": 5.136, "c": 21.629}, "sites": [["Rb", "3a", 0, 0, 0], ["Au", "3b", 0, 0, 0.5], ["Cl", "6c", 0, 0, 0.3952]], "relaxed_in": "r²SCAN+rVV10", "starting_structure": "a calculated one from the Alexandria database"}, "ground_state": {"method": "r²SCAN+rVV10", "program": "our DFT code", "energy_above_hull_meV_per_atom": 136, "magnetic_order": "none"}, "notes_on_the_results": {"notes": ["The highest energy at which Rb 4p holds most of the states is −9.07 eV, and the next band begins 4.05 eV above that.", "The rest of the states lies in shells that aren't named, such as most elements' outer s, or in no orbital, as between the atoms. At the conduction-band bottom it is so large that the named shells are a poor description. Most metals' empty p shells aren't projected on, so their neighbours' counts and shares take in part of that weight."]}, "run_times": {"this_property": ["Our DFT code, r²SCAN+rVV10 single point with density of states (4 atoms, 6×6×6 k-mesh, 13×13×13 k-mesh for the density of states): 7 s on 16 vCPUs (Intel Xeon)."]}}